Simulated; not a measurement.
{"formula": "Hf2N2S", "space_group": "Immm", "property": "point defect", "of": {"defect": "P on S's site"}, "method": {"name": "r²SCAN supercell at one k-point, searched from several starting structures in PBEsol, corrected for its size, and set against HSE06's band edges", "program": "VASP 6.6.1, with our DFT code for the band edges and the permittivity, and pydefect 0.10.1 for the correction", "known_error": "Twenty-four acceptors' levels were 0.26 eV from measured ones on average, and mostly too deep; formation energies were 0.5 eV off for Schottky and Frenkel pairs, nearly all in halides, and a like calculation of neutral oxygen vacancies was 0.8 eV off."}, "notes": ["Charges from +1 to −1 were calculated, in a supercell of 60 atoms whose images lie 10.7 Å apart. There, at one mean-value k-point, away from Γ, VASP relaxed ten defect structures with PBEsol, and then, with r²SCAN, the best at each charge that the defect held. A relaxation stops, often at its first step in the second functional, once it is predicted to gain under 4 meV more in the first or 8 meV in the second, and that gain is counted. One that runs out of steps may have up to 50 meV left. The size correction (after Kumagai and Oba) uses a static permittivity of 11 to 45 by axis.", "The remaining notes are on the crystal's structure and ground state.", "A real form can lie above another if it is made at high pressure or temperature. DFT can also misrank two forms, as r²SCAN puts rutile above anatase, and hcp Co above bcc.", "The gap in r²SCAN is typically 20 to 30% too narrow, by our tests."], "caution": "Some of these results are doubtful; see the notes after them.", "values": {"host_band_gap_eV": 3.2, "stable_charges": [1, 0, -1], "transition_levels": [{"charges": "+1/0", "above_valence_band_eV": 0.59, "below_conduction_band_eV": 2.61}, {"charges": "0/-1", "above_valence_band_eV": 0.79, "below_conduction_band_eV": 2.41}], "formation_energy_with_fermi_level_at_valence_band_top_eV": {"+1": 0.54, "0": 1.12, "-1": 1.92}, "formation_energy_with_fermi_level_in_mid_gap_eV": 0.31, "growth_for_these_energies": {"favours_the_defect": "most", "chemical_potentials_from_elements_at_0_K_eV": {"P": -0.02, "S": -1.71}, "in_equilibrium_with": ["solid Hf₃N₄ from the Materials Project", "solid HfP₂ from the Materials Project"]}, "unpaired_electrons": {"+1": 0, "0": 1, "-1": 0}, "capture_of_a_carrier": {"charge_before": 0, "captures": "electron", "zero_phonon_line_eV": 2.41, "relaxation_energy_eV": 0.47, "mean_phonon_energy_meV": 39, "huang_rhys_factor": 12.0, "classical_barrier_to_nonradiative_capture_eV": 2.01, "emission_peak_if_radiative_eV": 1.94, "emission_width_at_300_K_eV": 0.4}}, "structure": {"cell": {"a": 3.504, "b": 4.13, "c": 11.454}, "sites": [["Hf", "4i", 0, 0, 0.174], ["N", "4j", 0.5, 0, 0.2786], ["S", "2b", 0, 0.5, 0.5]], "relaxed_in": "r²SCAN", "starting_structure": "a calculated one from the Materials Project"}, "ground_state": {"method": "r²SCAN", "program": "our DFT code", "energy_above_hull_meV_per_atom": 44, "magnetic_order": "none"}, "notes_on_the_results": {"notes": ["Aligned by the mean electrostatic potential, HSE06's valence-band top lies 0.43 eV below r²SCAN's, and its conduction-band bottom 0.27 eV above r²SCAN's, whose gap is 2.51 eV with the supercell's settings. These values leave out spin–orbit coupling, which hardly changes the ground state's gap. Unless it is said below, a deep level stays put while those edges move, so its depth changes by that edge's shift.", "At a charge of −1, it has 4 Hf at 2.61 Å and 2 N at 3.21 Å, where S had 4 Hf at 2.65 Å and 2 N at 3.19 Å. At a charge of 0, with one unpaired electron and 66% of the atoms' spin on one P, it has 4 Hf at 2.69 Å and 2 N at 3.23 Å, where S had 4 Hf at 2.65 Å and 2 N at 3.19 Å. At a charge of +1, it has 1 S at 2.22 Å, 4 Hf at 2.83 Å and 2 N at 3.33 Å, where S had 4 Hf at 2.65 Å and 2 N at 3.19 Å, and lies 0.9 Å off the site, and one S atom has moved 1.0 Å towards the defect's site.", "At a charge of 0 the defect can capture an electron from the conduction-band bottom, which frees 2.41 eV. The atoms then move, by 2.4 amu^½ Å in mass-weighted distance, and give 0.47 eV to phonons, so the emission peaks at 1.94 eV. Of that relaxation, 0.20 eV is the correction for the cell's size, mostly for the ions' polarisation beyond it. The motion and its forces are only those within the cell. By the forces that set off that motion, the phonons' mean energy is 39 meV, and so the Huang–Rhys factor is 12. That makes the band 0.32 eV wide at half its height in the cold, and 0.40 eV at 300 K. The two states' parabolas cross 2.0 eV up, which is the classical barrier to capture without light. Any error in HSE06's gap passes into these energies. Stiff modes rule the phonons' mean energy, so the Huang–Rhys factor is a lower bound. In our tests in GaN, this method's emission peaks were 0.15 to 0.9 eV too low.", "N₂ is taken as no richer than at 1000 K and 1 bar, and all else is at 0 K. With the Fermi level less than 1.29 eV below the conduction-band bottom its energy is below zero, so it would form until it had pushed the Fermi level back.", "The charge 0 is stable by only 0.10 eV, which is within this method's error, so it may not be stable at all. Only the nearest neighbours are listed, so longer bonds may be left out. HSE06 often makes so wide a gap too narrow, by a few tenths of an eV or, in the widest, by over 2 eV, so levels may lie further from one edge or both than is given, and one just inside the true gap may be missed. The edges' error also passes into the formation energies of charged states, and of those with a shallow or localised carrier.", "The remaining notes are on the crystal's structure and ground state.", "The crystal lies 44 meV per atom above another structure of this formula, one built by analogy with a form of Zr₂N₂S, in space group P6_3/mmc."]}, "run_times": {"this_property": ["Our DFT code, r²SCAN single point (5 atoms, 144 k-points): 6 s on 4 vCPUs (AMD EPYC).", "Our DFT code, HSE06 single point with band energies (5 atoms, 144 k-points, bands at 3 k-points): 44 s on 16 vCPUs (AMD EPYC).", "Our DFT code, r²SCAN single point with band energies (5 atoms, 243 k-points, bands at 4 k-points): 6 s on 4 vCPUs (AMD EPYC).", "Our DFT code, r²SCAN DFPT Γ-point phonons, permittivity and Born charges with their ground state (5 atoms, 200 k-points, further k-points of its own for the field's response): 25 s on 16 vCPUs (AMD EPYC).", "pydefect, finite-size charge corrections, 17 runs: 2 to 3 s each on 4 vCPUs, summing to 39 s.", "Its runs, timed or not, include those on the perfect crystal, and any on an element, but not those behind its hull of competing phases."]}}